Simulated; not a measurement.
{"formula": "ZnSb2O6", "space_group": "P4_2/mnm", "property": "relaxed structure and ground state", "method": {"name": "PBE", "program": "VASP 6.6.1", "in_general": "The crystal is relaxed with density functional theory in VASP, a plane-wave PAW code, using PBE, a GGA functional, with spin. DFT starts from a learned potential's guess (PET-MAD or PET-OMat) where that lies near the starting structure, and from the starting structure too where the guess goes far. A few collinear magnetic orders are tried wherever a moment survives, and the relaxation keeps the starting symmetry unless such an order lowers it. All this is at 0 K, for perfectly ordered crystals, without zero-point energy, spin–orbit coupling, a Hubbard U or long-range dispersion forces. VASP gives the energies, forces and stresses, and our own optimiser moves the atoms and the cell, with the stress corrected for the finite cutoff."}, "values": {"volume_Å3_per_atom": 11.85, "density_g_per_cm3": 6.31, "formation_energy_eV_per_atom": -1.351, "band_gap_eV": 0.54, "least_direct_gap_eV": 0.54, "magnetic_order": "none"}, "structure": {"cell": {"a": 4.757, "c": 9.424}, "sites": [["Zn", "2a", 0, 0, 0], ["Sb", "4e", 0, 0, 0.3321], ["O", "4f", 0.3114, 0.3114, 0], ["O", "8j", 0.3017, 0.3017, 0.3274]], "relaxed_in": "PBE", "starting_structure": "a measured one from the Crystallography Open Database", "before_relaxation": {"space_group": "P4_2/mnm", "cell": {"a": 4.664, "c": 9.263}, "sites": [["Zn", "2a", 0, 0, 0], ["Sb", "4e", 0, 0, 0.3322], ["O", "4f", 0.315, 0.315, 0], ["O", "8j", 0.304, 0.304, 0.325]]}}, "measured": ["Measured at an unlisted temperature: a = 4.664 Å and c = 9.263 Å (Ercit et al., The Canadian Mineralogist, 2002; COD 9004697). The relaxed volume is 5.8% larger. In the measured cell, the relaxed fractional coordinates put every atom within 0.03 Å of its measured place."], "notes_on_the_results": {"notes": ["Relaxed ZnSb₂O₆: space group P4_2/mnm, 18 atoms in the primitive cell, 11.85 Å³ per atom, 6.31 g/cm³", "Neighbours: Zn has 6 O (2 at 2.09 and 4 at 2.10 Å) [ZnO₆ octahedron, angles 79 to 101°]. Sb has 6 O (2 at 2.01 and 4 at 2.03 Å) [SbO₆ octahedron, angles 77 to 100°]. O1 has 2 Sb at 2.03 Å and 1 Zn at 2.09 Å. O2 has 2 Sb at 2.01 and 2.03 Å and 1 Zn at 2.10 Å. The shortest Zn–Sb distance is 3.13 Å and Sb–Sb 3.16 Å.", "Formation energy: −1.351 eV per atom, from hcp Zn (space group P6_3/mmc), rhombohedral Sb (space group R-3m) and O₂ molecules.", "Magnetism: no moments survive from a start with parallel spins.", "Band gap (PBE): 0.54 eV, direct, at Γ."]}, "run_times": {"this_calculation": ["VASP, PBE single point, 3 runs (18 atoms): from 49 s (100 k-points) to 91 s (32 k-points, spin-polarised, light settings) on 32 vCPUs (AMD EPYC), summing to 3.3 min.", "The learned potential PET-OMat, finite-difference Hessian to precondition DFT's relaxation (18 atoms): 10 s on 4 vCPUs (AMD EPYC).", "VASP, PBE relaxation (18 atoms, 75 k-points, 3 steps): 83 s on 32 vCPUs (AMD EPYC).", "VASP, PBE single point with band energies (18 atoms, 100 k-points, bands at 68 k-points): 2.3 min on 32 vCPUs (Intel Xeon).", "Together these used 3.8 vCPU-hours."]}}